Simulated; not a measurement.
{"formula": "CaPt2Sb2", "space_group": "P2_1/m", "property": "optical response and colour of a metal", "method": {"name": "r²SCAN", "program": "dft", "known_error": "In our tests on 21 metals, its reflectance near 633 nm missed the measured one by 4 percentage points in the median, but by 19 to 28 in copper, TiN and AuAl₂, and in an earlier test by 38 in VN."}, "notes": ["The spectrum is that of independent particles, without local fields or spin–orbit coupling. The free electrons' damping isn't calculated, but taken as 0.1 eV. The transitions between bands are smeared by 0.1 eV, and their lifetimes, which would smooth peaks and dips, are left out.", "A reflectance is a flat surface's at normal incidence, and the colour is that of its mirror reflection in daylight. They and ε are means over polarisations. The film is free-standing and has that mean ε, and the sunlight is AM1.5G. The sphere is far smaller than the wavelength, and a value for a range is a mean over photon energy.", "The lowest plasmon is taken as the first energy at which ε₁ rises through zero with an ε₂ under 2, or under 5 if that zero is sharp. The strongest peak of energy loss can lie far higher. Over 8 eV ε₁ often grazes zero, so the plasmon can be many eV wide, and another zero could have counted. Its energy hasn't been tested against measurement."], "values": {"unscreened_plasma_energy_of_free_electrons_eV": 3.77, "least_unscreened_plasma_energy_over_polarisations_eV": 2.61, "polarisation_of_plasmon_and_onset": "in the direction in which the crystal conducts best", "lowest_plasmon_eV": 13.6, "interband_onset_eV": null, "reflectance_percent": {"450 nm": 40, "550 nm": 45, "633 nm": 55, "650 nm": 57}, "permittivity_at_633_nm": {"ε1": -4.9, "ε2": 12}, "interband_ε2": {"0.5 eV": 79, "0.75 eV": 48, "1 eV": 33, "1.25 eV": 25, "1.5 eV": 19, "2 eV": 12, "3 eV": 9.6, "5 eV": 7.2}, "plasmonic_quality_−ε1/ε2_at_633_nm": 0.4, "colour_CIELAB": {"L*": 74, "a*": 5, "b*": 7, "C*": 8}, "sunlight_absorbed_by_an_opaque_piece_percent": 43, "daylight_through_a_10_nm_film_percent": 38, "width_of_hyperbolic_range_eV": 0.0, "absorption_of_a_small_sphere_in_water_um2_per_um3": {"400 to 700 nm": 22, "700 to 1350 nm": 6.2}, "mean_interband_ε2_from_800_to_2500_nm": 37}, "structure": {"cell": {"a": 4.924, "b": 4.533, "c": 10.27, "beta": 97.18}, "sites": [["Ca", "2e", 0.2226, 0.25, 0.2646], ["Pt", "2e", 0.2152, 0.25, 0.8751], ["Pt", "2e", 0.68, 0.25, 0.5002], ["Sb", "2e", 0.2049, 0.25, 0.6192], ["Sb", "2e", 0.7429, 0.25, 0.9843]], "relaxed_in": "r²SCAN", "starting_structure": "a calculated one from the Alexandria database"}, "ground_state": {"method": "r²SCAN", "program": "dft", "energy_above_hull_meV_per_atom": 68, "magnetic_order": "none"}, "notes_on_the_results": {"notes": ["The free electrons' plasma energy is 3.77 eV (4.7 along b, 3.7 at 15° from a and 2.6 at 22° from c). The plasmon is given for light polarised in the direction in which the crystal conducts best. That polarisation's ε₁ first rises through zero at 2.21 eV, but with an ε₂ of 9.2 that is too damped to count as a plasmon. The lowest zero that is sharp, or has little loss, is the plasmon at 13.60 eV.", "For light polarised in the direction in which the crystal conducts best, the ε₂ of the transitions between bands is already over 1 at 0.3 eV, the lowest energy that is looked at, so no onset is given. A clear window, in which it stays under 1 just above the plasmon, is looked for only where the plasmon lies under 5 eV.", "At 633 nm, by axis, ε is −8.9 + 14i at 5° from a, −3.0 + 11i along b and −2.8 + 12i nearly perpendicular to the ab plane. Depending on the polarisation, the reflectance runs from 50 to 60%, a contrast of 10 points.", "The absorption of a small sphere of it in water has no strong, clear peak between 0.5 and 5 eV, but rises to 54 μm² per μm³ by 5 eV. The sphere's plasmon needs ε₁ near −3.5 and a small ε₂.", "From 2.18 eV to 6.35 eV, ε₁ is negative for one polarisation and positive for another. But to count as hyperbolic it has to be larger in size than ε₂ in both, and no such range is 0.05 eV wide. Within that stretch it comes nearest at 3.00 eV, where ε is −2.7 + 9.7i at 18° from a and 3.1 + 9.9i along b."]}, "run_times": {"this_property": ["r²SCAN single point with independent-particle optics (10 atoms, 270 k-points, 135-point k-mesh for the optics, 173 bands, k·p interpolation between the k-points): 57 s on 16 vCPUs (AMD EPYC)."]}}